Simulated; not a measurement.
{"formula": "SrGeTeO6", "space_group": "P312", "property": "point defect", "of": {"defect": "Sb on Te's site"}, "method": {"name": "HSE06 supercell at one k-point, with the atoms held where r²SCAN left them after a search in PBEsol, and corrected for its size", "program": "VASP 6.6.1, with our DFT code for the band gap and the permittivities, and pydefect 0.10.1 for the correction", "known_error": "Only two deep acceptors' levels were checked, which were 0.06 and 0.13 eV deeper than measured; it binds localised holes less deeply than our study in r²SCAN, by up to 2 eV in the widest gaps."}, "notes": ["Charges from +1 to −1 were calculated, in a supercell of 72 atoms whose images lie 10.2 Å apart. There, at one mean-value k-point, away from Γ, VASP relaxed eleven defect structures with PBEsol, and then, with r²SCAN, the best at each charge that the defect held. A relaxation stops, often at its first step in the second functional, once it is predicted to gain under 4 meV more in the first or 8 meV in the second, and that gain is counted. One that runs out of steps may have up to 50 meV left. The size correction (after Kumagai and Oba) uses a static permittivity of 6.9 to 10.1 by axis.", "VASP then ran HSE06 on three of the defect's structures and on the perfect cell, with the atoms held. Those are the states that were stable in r²SCAN or might become so, and the hybrid hasn't tested any other charge. The valence-band top is the perfect cell's highest level, moved by r²SCAN's step from its k-point to the true top, and the gap of 5.1 eV is HSE06's by our DFT code. These values leave out spin–orbit coupling, which hardly changes the ground state's gap.", "This Sb has no valence electron left to give once the defect's charge is −1, so at +1 the further holes are on the host's atoms. Only the nearest neighbours are listed, so longer bonds may be left out.", "The remaining notes are on the crystal's structure and ground state.", "The gap in r²SCAN is typically 20 to 30% too narrow, by our tests."], "caution": "Some of these results are doubtful; see the notes after them.", "values": {"host_band_gap_eV": 5.13, "stable_charges": [1, 0, -1], "further_charges_may_be_stable": true, "transition_levels": [{"charges": "+1/0", "above_valence_band_eV": 0.48, "below_conduction_band_eV": 4.65}, {"charges": "0/-1", "above_valence_band_eV": 1.23, "below_conduction_band_eV": 3.9}]}, "structure": {"cell": {"a": 5.079, "c": 5.442}, "sites": [["Sr", "1a", 0, 0, 0], ["Ge", "1d", "1/3", "2/3", 0.5], ["Te", "1f", "2/3", "1/3", 0.5], ["O", "6l", 0.004, 0.3823, 0.6977]], "relaxed_in": "r²SCAN", "starting_structure": "a measured one from the Crystallography Open Database"}, "ground_state": {"method": "r²SCAN", "program": "our DFT code", "energy_above_hull_meV_per_atom": 0, "magnetic_order": "none"}, "notes_on_the_results": {"notes": ["As the Fermi level rises through the gap, the defect's charge goes from +1 to 0, then −1. (+1/0) lies 0.48 eV above the valence-band top and 4.65 eV below the conduction-band bottom. (0/−1) lies 1.23 eV above the valence-band top and 3.90 eV below the conduction-band bottom.", "Counting from the valence-band top, the study from r²SCAN's energies, in the same gap, has (0/−1) at 1.89 eV. That study's energy at a charge of 0 isn't plain r²SCAN's, whose self-interaction tends to spread a carrier. The trapped hole's energy is taken from its orbital, as calculated in the same structure without that carrier.", "At a charge of −1, it has 6 O at 1.98 Å, where Te had 6 O at 1.93 Å. At a charge of 0, with one unpaired electron and 80% of the atoms' spin on one O, it has 6 O at 1.95 to 2.10 Å, where Te had 6 O at 1.93 Å. At a charge of +1, it has 6 O at 1.91 to 2.06 Å, where Te had 6 O at 1.93 Å, and lies 0.4 Å off the site.", "With self-interaction taken out, the study in r²SCAN traps a hole 1.89 eV from the valence-band top, at a charge of 0. Methods can differ by half an eV or more on such a carrier, even on one structure.", "No starting structure put a second hole into the first one's distortion, so a state with two may lie lower than any here, which would deepen its level or add one.", "In the study in r²SCAN, the last hole at a charge of +1 is bound hardly more deeply, if at all, than one that traps itself in the perfect crystal, which gains 0.89 eV with its self-interaction avoided. So it may belong or pass to the host, and that charge may not be stable. HSE06 often makes so wide a gap too narrow, by a few tenths of an eV or, in the widest, by over 2 eV, so levels may lie further from one edge or both than is given, and one just inside the true gap may be missed."]}, "run_times": {"this_property": ["Our DFT code, r²SCAN single point (9 atoms, 81 k-points): 11 s on 4 vCPUs (AMD EPYC).", "Our DFT code, HSE06 single point with band energies (9 atoms, 4×4×4 k-mesh, bands at 1 k-point): 19 s on 16 vCPUs (AMD EPYC).", "Our DFT code, r²SCAN single point with band energies (9 atoms, 6×6×6 k-mesh, bands at 4 k-points): 11 s on 4 vCPUs (AMD EPYC).", "Our DFT code, r²SCAN DFPT Γ-point phonons, permittivity and Born charges with their ground state (9 atoms, 81 k-points, further k-points of its own for the field's response): 14 s on 16 vCPUs (AMD EPYC).", "pydefect, finite-size charge corrections, 19 runs: 2 to 4 s each on 4 vCPUs, summing to 42 s.", "Its runs, timed or not, include those on the perfect crystal, and the semilocal search for the defect's structures."]}}